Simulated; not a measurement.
{"formula": "CuGa2Al6", "space_group": "Immm", "property": "Bader charges", "method": {"name": "r²SCAN, with Bader's analysis of the density", "program": "our DFT code", "known_error": "In our tests on over 100 crystals, our DFT code's and VASP's mean charges of an element differed by 0.01 e in the median, and by about 0.3 e at most, in perchlorates, where our DFT code's match a calculation with all the electrons."}, "notes": ["A Bader charge is not an oxidation state: in a salt it's usually smaller, and in an alloy it also counts how the atoms share the space.", "Our own script averages the atoms' charges, and gives any maximum of the density on a bond between two like atoms of a non-metal or metalloid to those atoms.", "Electrons between the atoms, as in an electride, count as an atom's unless the density has a maximum there."], "structure": {"cell": {"a": 4.213, "b": 5.978, "c": 12.589}, "sites": [["Cu", "2a", 0, 0, 0], ["Ga", "4i", 0, 0, 0.3333], ["Al", "4h", 0, 0.2684, 0.5], ["Al", "8l", 0, 0.2411, 0.1587]], "relaxed_in": "r²SCAN", "starting_structure": "a calculated one from the Alexandria database"}, "values": {"mean_charges_e": {"Cu": -3.04, "Ga": -2.36, "Al": 1.29}, "mean_basin_volumes_Å3": {"Cu": 28.7, "Ga": 30.0, "Al": 11.7}}, "ground_state": {"method": "r²SCAN", "program": "our DFT code", "energy_above_hull_meV_per_atom": 43, "magnetic_order": "none"}, "notes_on_the_results": {"notes": ["The remaining notes are on the crystal's structure and ground state.", "The crystal's relaxation began in space group C2/m with 9 atoms in the primitive cell, and ended within 0.03 Å of the higher symmetry of space group Immm."]}, "run_times": {"this_property": ["Our DFT code, r²SCAN single point with Bader charges (9 atoms, 540 k-points): 18 s on 4 vCPUs (AMD EPYC)."]}}